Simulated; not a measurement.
{"formula": "ScTa2Fe9", "space_group": "R-3m", "property": "relaxed structure and formation energy", "method": {"name": "r²SCAN", "program": "dft", "known_error": "On magnetic metals in our tests, it missed measured formation enthalpies by 0.08 eV per atom and volumes by 2% on average. Its competing phases and elements may have used any of our builds. Put on one zero, their energies agreed within 0.13 meV per atom in nine of ten, but about one magnetic run in fifty ended in another state."}, "notes": ["A learned potential took the relaxation's first steps, and DFT finished it. No distortion of lower symmetry was looked for, except any that an order of spins or orbitals brings, so the crystal may be unstable against one.", "The values with spin–orbit coupling rest on a further run, with no atom moved and the spins started along c. All the others leave it out.", "The hull is built from a list of measured and predicted phases of these elements, in the same method. Most of those were relaxed by a learned potential and then loosely by DFT, which in a few left the potential's cell as it was.", "In our tests the cohesive energies of 22 transition metals missed by 0.4 eV per atom on average, and a compound carries its elements' errors in proportion.", "The states at the Fermi level are averaged over about 0.1 eV.", "A label such as Fe1 counts that element's sites, in the structure's order.", "The formation energy is relative to hcp Sc (ferromagnetic in r²SCAN, unlike the real metal; the moments lower that metal by about 40 meV per Sc atom), bcc Ta and ferromagnetic bcc Fe.", "Our list of phases has no other structure of this formula, so none was compared.", "r²SCAN puts the magnetic metals Cr, Fe and Co too low in energy beside many of their compounds, so one that has been made can seem unstable, most of all where that element is among its competing phases. In our tests, the formation energies of CoSb, Co₂P, Zr₂Co, HfCo₂, FeGe, FeSi and Cr₃Si lay about 0.1 to 0.2 eV per atom above measured ones, but those of Pt's alloys with Cr or Fe (CrPt₃, FePt, FePt₃ and Fe₃Pt) lay about as far below.", "r²SCAN can give a metal moments that are too large, or that the real one lacks, and can choose the wrong order."], "structure": {"cell": {"a": 4.872, "c": 23.591}, "sites": [["Sc", "3a", 0, 0, 0], ["Ta", "6c", 0, 0, 0.1434], ["Fe", "3b", 0, 0, 0.5], ["Fe", "6c", 0, 0, 0.3333], ["Fe", "18h", 0.1652, 0.8348, 0.248]], "relaxed_in": "r²SCAN", "before_relaxation": {"source": "a calculated one from the Alexandria database", "space_group": "R-3m", "cell": {"a": 4.836, "c": 23.475}, "sites": [["Sc", "3a", 0, 0, 0], ["Ta", "6c", 0, 0, 0.1428], ["Fe", "3b", 0, 0, 0.5], ["Fe", "6c", 0, 0, 0.3336], ["Fe", "18h", 0.1644, 0.8356, 0.2476]]}}, "values": {"formation_energy_eV_per_atom": -0.06, "energy_above_hull_meV_per_atom": 29, "cohesive_energy_eV_per_atom": 5.22, "band_gap_eV": 0.0, "states_at_fermi_level_per_eV_per_atom": 0.47, "unenhanced_sommerfeld_coefficient_mJ_per_K2_per_mol_of_atoms": 1.1, "density_g_per_cm3": 9.34, "volume_Å3_per_atom": 13.47, "magnetic_order": "ferrimagnetic", "kind_of_order_is_decided_in_this_method": true, "net_moment_μB_per_formula_unit": 18.27, "formation_energy_with_spin_orbit_eV_per_atom": -0.062, "band_gap_with_spin_orbit_eV": 0.0, "states_at_fermi_level_with_spin_orbit_per_eV_per_atom": 0.45, "dimensions_of_bonding": 3, "is_polar": false, "nearest_neighbours_Å": {"Fe–Fe": 2.39, "Ta–Fe": 2.8, "Sc–Fe": 2.81}, "neighbours": {"Sc": "18 Fe (6 at 2.81 and 12 at 3.16 Å) and 2 Ta at 3.38 Å", "Ta": "12 Fe (6 at 2.80, 3 at 2.84 and 3 at 2.87 Å), 3 Ta at 3.02 Å and 1 Sc at 3.38 Å", "Fe1": "6 Fe at 2.39 Å and 6 Ta at 2.87 Å [icosahedron]", "Fe2": "9 Fe (3 at 2.45, 3 at 2.46 and 3 at 2.81 Å) and 3 Sc at 2.81 Å", "Fe3": "7 Fe at 2.39 to 2.46 Å, 3 Ta (2 at 2.80 and 1 at 2.84 Å) and 2 Sc at 3.16 Å [icosahedron]"}, "lowest_mixture_of_other_formulas": [{"formula": "TaFe5", "space_group": "F-43m", "share_of_atoms": 0.5, "formation_energy_eV_per_atom": -0.043, "structure_is_from": "Alexandria"}, {"formula": "Sc3TaFe8", "space_group": "R3m", "share_of_atoms": 0.333, "formation_energy_eV_per_atom": -0.159, "structure_is_from": "Alexandria"}, {"formula": "TaFe2", "space_group": "P6_3/mmc", "share_of_atoms": 0.167, "formation_energy_eV_per_atom": -0.083, "structure_is_from": "the Materials Project"}], "energy_above_that_mixture_meV_per_atom": 29}, "run_times": {"relaxation_and_ground_state": ["The learned potential PET-OMat, first guess at the structure, which DFT may not use (12 atoms): 10 s on 4 vCPUs (AMD EPYC).", "r²SCAN single point, 3 runs (12 atoms, spin-polarised): from 26 s (64 k-points) to 46 s (256 k-points, light settings) on 4 vCPUs (AMD EPYC), summing to 1.9 min.", "r²SCAN relaxation, 3 runs (spin-polarised, 6 steps): from 14 s (12 atoms, 256 k-points) to 43 s (24 atoms, 128 k-points) on 16 vCPUs (AMD EPYC), summing to 78 s.", "r²SCAN single point, 13 runs (12 atoms, 256 k-points, light settings): from 12 s to 32 s (spin-polarised) on 4 vCPUs (AMD EPYC), summing to 5.0 min.", "r²SCAN single point, 8 runs (spin-polarised): from 13 s (12 atoms, 500 k-points) to 43 s (12 atoms, 256 k-points, light settings) on 16 vCPUs (AMD EPYC), summing to 3.4 min.", "r²SCAN single point with band energies (12 atoms, 500 k-points, bands at 154 k-points, spin-polarised): 24 s on 16 vCPUs (AMD EPYC).", "r²SCAN single point with density of states (12 atoms, 108 k-points, 864-point k-mesh for the density of states, spin-polarised): 16 s on 16 vCPUs (AMD EPYC).", "r²SCAN+SOC single point with density of states (12 atoms, 108 k-points, 864-point k-mesh for the density of states): 41 s on 16 vCPUs (AMD EPYC).", "Together these used 2.1 vCPU-hours."]}}